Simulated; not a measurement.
{"formula": "Ce4Te3S4", "space_group": "C2/m", "property": "refractive index and optical absorption", "method": {"name": "r²SCAN+rVV10 by independent particles, moved to HSE06's gap, without excitons, local fields, phonons or spin–orbit coupling", "program": "dft", "known_error": "We have no test on magnets, and in our tests on 54 other crystals with direct gaps over 1.2 eV, it missed the refractive index measured below the gap by 3% on average."}, "notes": ["Spin–orbit coupling, which is left out, splits a partly filled f shell, and may change the gap and this spectrum markedly.", "The onsets share the error of HSE06's gap. We have no test on such magnets, and in our tests on 44 magnetic insulators of 3d metals HSE06 missed the measured gap by 0.7 eV on average.", "Coordinates of k are in the reciprocal axes of the conventional cell.", "The remaining notes are on the crystal's structure and ground state.", "r²SCAN leaves the 4f electron of trivalent Ce at the Fermi level, which can make an insulator a metal. A partly filled 4f shell has several states in r²SCAN, and a calculation can end in one that is up to 0.1 eV per atom above the lowest.", "Beside the open 4f shell of trivalent Ce, Eu or Yb, the gap in r²SCAN+rVV10 usually opens at the 4f levels, and was 4 to 8 times too narrow in our tests on five oxides.", "r²SCAN+rVV10 can choose the wrong magnetic order, or give one to a crystal that really has none."], "caution": "The crystal's structure or ground state is in some doubt; see the notes after the results.", "values": {"refractive_index_at_long_wavelengths": 2.43, "electronic_permittivity": 5.88, "refractive_index_at_589_nm": 2.56, "refractive_index_at_589_nm_by_polarisation": {"along b": 2.44, "at 50° from c": 2.5, "at 39° from a": 2.73}, "birefringence_at_long_wavelengths": 0.226, "birefringence_at_589_nm": 0.29, "abbe_number": null, "onset_of_direct_absorption_at_1_per_μm_eV": 2.75, "onset_above_band_gap_eV": 0.37, "onset_of_direct_absorption_at_10_per_μm_eV": 3.83, "direct_absorption_at_589_nm_per_μm": 0, "efficiency_of_an_ideal_solar_cell_0.5_μm_thick_by_direct_absorption_percent": 6.8}, "structure": {"cell": {"a": 6.972, "b": 14.364, "c": 6.955, "beta": 101.26}, "sites": [["Ce", "8j", 0.2418, 0.3409, 0.7461], ["Te", "2a", 0, 0, 0], ["Te", "4i", 0.3704, 0, 0.6308], ["S", "4g", 0, 0.278, 0], ["S", "4h", 0, 0.216, 0.5]], "relaxed_in": "r²SCAN+rVV10", "starting_structure": "a calculated one, made by putting other elements into a structure from the Materials Project or the Crystallography Open Database and relaxing it with the learned potential PET-OMat"}, "ground_state": {"method": "r²SCAN+rVV10", "program": "dft", "energy_above_hull_meV_per_atom": 26, "magnetic_order": "antiferromagnetic", "kind_of_order_is_decided_in_this_method": false}, "notes_on_the_results": {"notes": ["Every transition is moved up by 1.80 eV, which makes the least direct gap 2.42 eV, as in HSE06. The band gap in HSE06 is 2.38 eV, and without phonons nothing is absorbed between the two.", "The transition across r²SCAN+rVV10's least direct gap, at a point near k = (0.24, 1, −0.26), is forbidden or nearly so: its Kane energy 2|p|²/m is under 0.01 eV. The first transition at that point whose mean Kane energy is 1 eV or more lies 1.53 eV higher.", "Direct absorption that is under 1 per μm, but can still matter in a thick piece, begins at the least direct gap of 2.42 eV.", "Some polarisation reaches 1 per μm at 2.57 eV, and at 2.80 eV all of them do, a spread of 0.23 eV. The first polarisation lies at 31° from c and the last at 3° from a, 44° apart. In between, the strongest absorption falls back to 1.0 per μm, at 2.68 eV.", "Up to 9 eV, the mean ε₂, smoothed by 0.1 eV, has peaks of 0.24 at 2.8 eV, 7.1 at 5.1 eV and 9.2 at 6.4 eV.", "The mean index rises by 0.1315 from 656 to 486 nm, for an Abbe number of 11.9, which doesn't count, since the crystal absorbs at or near those wavelengths.", "Sunlight (AM1.5G) offers 7.8 mA/cm² above the band gap of 2.38 eV, of which a film 500 nm thick on a mirror, with no reflection at its front, absorbs 3.6. With only the radiative loss of a perfect absorber with that gap, a film's efficiency would be 6.8%. That is as uncertain as the absorption near the edge.", "The shift exceeds the gap that it corrects, so the strength of the absorption near the edge is uncertain. Where that absorption is strong, the index is uncertain too, even at long wavelengths. In a magnet one shift for all transitions is crude, and those within an ion's own shell, which colour many such crystals, are missing. Local fields, which are strong in a molecule or a molecular ion, would lower the index most along its bonds, and can halve the birefringence. If p, d or f levels of Te form a band edge, spin–orbit coupling mixes them, which can brighten a weak or forbidden transition, though not one that parity forbids, and can shrink the spread between polarisations. r²SCAN+rVV10 misplaces the f levels of Ce, so the transitions from or to them are unreliable.", "The remaining notes are on the crystal's structure and ground state.", "The magnetic order is undecided, since the lowest states are too close to rank with confidence.", "The gap depends on the order: in r²SCAN+rVV10 and on the same k-points, another state, with a net moment of 4.0 μB per formula unit, has a gap that is 0.11 eV narrower."]}, "run_times": {"this_property": ["HSE06 single point with band energies, with its SCF unconverged, 2 runs (11 atoms, 3×3×3 k-mesh, bands at 6 k-points, spin-polarised): 72 s to 2.5 min each on 16 vCPUs (Intel Xeon).", "PBEsol+U single point, with its SCF unconverged, 2 runs (11 atoms, 12 k-points, spin-polarised): 3.4 to 9.5 min each on 4 vCPUs (Intel Xeon).", "PBEsol+U single point, 2 runs (11 atoms, 12 k-points, spin-polarised): 69 s to 8.5 min each on 4 vCPUs (AMD EPYC).", "PBEsol+U search for the lowest filling of the orbitals (11 atoms, 12 k-points, spin-polarised, light settings): 60 s on 4 vCPUs (AMD EPYC).", "HSE06 single point with band energies (11 atoms, 3×3×3 k-mesh, bands at 6 k-points, spin-polarised): 14 min on 16 vCPUs (Intel Xeon).", "r²SCAN+rVV10 single point with independent-particle optics, 2 runs (11 atoms, 135 k-points, spin-polarised): 9.5 min (1 k-point for the optics, 67 empty bands) and 35 min (108 empty bands, k·p interpolation between the k-points) on 16 vCPUs (Intel Xeon).", "Together these used 18 vCPU-hours."]}}